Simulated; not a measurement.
{"series": "Adatoms on Cu(100) with Mn in a quarter of its top layer", "what_changes": "the adatom", "about": "These values are gathered from the members' own records, and the series may have further members that aren't given here. A pair of members is compared in the methods that have both. The methods disagree on it if two put it in opposite orders, each by more than any stated margin, and it's otherwise too close to tell if one is within that margin. Signs are counted likewise. A percentage is null where the mean size is within the margin. Agreement between methods doesn't show that they're right.", "quantities": [{"quantity": "barrier for hopping, in the easiest direction, in eV", "methods_and_checks": ["Plane-wave PAW in the DFT code. Sites and paths were searched on a learned potential that was corrected to each member's first method, and were converged in every semilocal one, while any hybrid's values are single points. A barrier for hopping is the highest saddle on the lowest route that was found from the adatom's lowest site to a copy of it, less that site's energy. On flat faces, mostly of metals, r²SCAN+rVV10's barriers have a median error of 26% against 87 measurements, which misses our mark of 20%. No strained, capped, alloyed or partly covered metal was among them."], "members": [{"member": "Co", "note": "Its own record lists a doubt.", "PBEsol": 0.84, "r²SCAN+rVV10": 0.701, "RPBE": 0.619}, {"member": "Cu", "PBEsol": 0.62, "r²SCAN+rVV10": 0.629, "RPBE": 0.475}, {"member": "Ru", "note": "Its own record lists a doubt.", "PBEsol": 1.134, "r²SCAN+rVV10": 0.609, "RPBE": 0.858}], "agreement": {"margin": 0.02, "all methods": {"on_each_member's_sign": {"agree": 3, "disagree": 0}, "on_each_pair's_order": {"agree": 1, "disagree": 1, "too_close_to_tell": 1}}, "r²SCAN+rVV10 against PBEsol": {"on_each_member's_sign": {"agree": 3, "disagree": 0}, "on_each_pair's_order": {"agree": 1, "disagree": 1, "too_close_to_tell": 1}, "mean_difference": -0.218, "mean_absolute_difference_as_percent_of_the_mean_size": 25.9, "mean_absolute_difference_in_changes_between_members_as_percent_of_their_mean_size": 103.9}, "RPBE against PBEsol": {"on_each_member's_sign": {"agree": 3, "disagree": 0}, "on_each_pair's_order": {"agree": 3, "disagree": 0}, "mean_difference": -0.214, "mean_absolute_difference_as_percent_of_the_mean_size": 24.7, "mean_absolute_difference_in_changes_between_members_as_percent_of_their_mean_size": 25.5}}}, {"quantity": "barrier for exchange with a surface atom, in eV", "methods_and_checks": ["Plane-wave PAW in the DFT code. Sites and paths were searched on a learned potential that was corrected to each member's first method, and were converged in every semilocal one, while any hybrid's values are single points. In an exchange the adatom takes a surface atom's place, and that atom becomes the adatom. On flat faces, mostly of metals, r²SCAN+rVV10's barriers have a median error of 26% against 87 measurements, which misses our mark of 20%. No strained, capped, alloyed or partly covered metal was among them."], "members": [{"member": "Co", "note": "Its own record lists a doubt.", "PBEsol": 0.873, "r²SCAN+rVV10": 0.988, "RPBE": 0.718}, {"member": "Cu", "PBEsol": 0.941, "r²SCAN+rVV10": 0.955, "RPBE": 0.802}, {"member": "Ru", "note": "Its own record lists a doubt.", "PBEsol": 0.852, "r²SCAN+rVV10": 1.042, "RPBE": 0.761}], "agreement": {"margin": 0.02, "all methods": {"on_each_member's_sign": {"agree": 3, "disagree": 0}, "on_each_pair's_order": {"agree": 0, "disagree": 3}}, "r²SCAN+rVV10 against PBEsol": {"on_each_member's_sign": {"agree": 3, "disagree": 0}, "on_each_pair's_order": {"agree": 0, "disagree": 3}, "mean_difference": 0.106, "mean_absolute_difference_as_percent_of_the_mean_size": 12.0, "mean_absolute_difference_in_changes_between_members_as_percent_of_their_mean_size": 197.8}, "RPBE against PBEsol": {"on_each_member's_sign": {"agree": 3, "disagree": 0}, "on_each_pair's_order": {"agree": 2, "disagree": 1}, "mean_difference": -0.128, "mean_absolute_difference_as_percent_of_the_mean_size": 14.4, "mean_absolute_difference_in_changes_between_members_as_percent_of_their_mean_size": 71.9}}}, {"quantity": "adsorption energy, in eV", "methods_and_checks": ["Plane-wave PAW in the DFT code. Sites and paths were searched on a learned potential that was corrected to each member's first method, and were converged in every semilocal one, while any hybrid's values are single points. An adsorption energy is from the clean slab and the free atom, and is negative where the atom binds. Against 26 measured adsorption energies of metal atoms, nearly all on metals, r²SCAN+rVV10's median error is 26% (0.53 eV; always guessing the measured median gives 15%), and it binds too strongly in 21. That misses our mark of 10%."], "members": [{"member": "Co", "note": "Its own record lists a doubt.", "PBEsol": -4.067, "r²SCAN+rVV10": -3.431, "RPBE": -2.839}, {"member": "Cu", "PBEsol": -3.415, "r²SCAN+rVV10": -3.4, "RPBE": -2.564}, {"member": "Mo", "note": "Its own record lists a doubt.", "PBEsol": -4.321, "r²SCAN+rVV10": -2.942, "RPBE": -2.806}, {"member": "Ru", "note": "Its own record lists a doubt.", "PBEsol": -5.25, "r²SCAN+rVV10": -4.122, "RPBE": -3.719}, {"member": "W", "note": "Its own record lists a doubt, and the adatom is only metastable on the surface.", "PBEsol": -5.495, "r²SCAN+rVV10": -4.081, "RPBE": -3.937}], "agreement": {"margin": 0.02, "all methods": {"on_each_member's_sign": {"agree": 5, "disagree": 0}, "on_each_pair's_order": {"agree": 7, "disagree": 3}}, "r²SCAN+rVV10 against PBEsol": {"on_each_member's_sign": {"agree": 5, "disagree": 0}, "on_each_pair's_order": {"agree": 7, "disagree": 3}, "mean_difference": 0.914, "mean_absolute_difference_as_percent_of_the_mean_size": 20.3, "mean_absolute_difference_in_changes_between_members_as_percent_of_their_mean_size": 66.3}, "RPBE against PBEsol": {"on_each_member's_sign": {"agree": 5, "disagree": 0}, "on_each_pair's_order": {"agree": 9, "disagree": 1}, "mean_difference": 1.34, "mean_absolute_difference_as_percent_of_the_mean_size": 29.6, "mean_absolute_difference_in_changes_between_members_as_percent_of_their_mean_size": 32.1}}}]}